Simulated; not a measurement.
{"series": "A film of a wurtzite-type crystal (0001), 8 cation planes thick, at the polar bulk's lattice, between NiO₂-ended LaNiO₃(001) electrodes", "what_changes": "the film", "about": "These values are gathered from the members' own records, and the series may have further members that aren't given here. A pair of members is compared in the methods that have both. The methods disagree on it if two put it in opposite orders, each by more than any stated margin, and it's otherwise too close to tell if one is within that margin. Signs are counted likewise. A percentage is null where the mean size is within the margin. Agreement between methods doesn't show that they're right.", "quantities": [{"quantity": "the electron barrier at the top electrode, with the polarisation pointing towards it, with HSE06's band edges, in eV", "methods_and_checks": ["Each is a shorted, periodic stack at 0 K, relaxed in r²SCAN+rVV10 in VASP from one domain, with interfaces that the learned potential PET-MAD proposed. The other methods are single points on that structure. The electrodes are strained onto the film, by amounts and in cells that can differ between members. An alloy is one ordered arrangement. A stack with an electrode of pure Fe, Co or Ni has collinear spin, and any other has no spin, even if it's magnetic. A barrier is the distance from the Fermi level to the film's band edge, extrapolated to its outermost cations along the straight line of the electrostatic potential at its middle's atoms, whose slope is the field. In a polar (001) fluorite that line is fitted with a tail from each face, which falls to 31% a plane, so its field is the one that the middle would have without the faces' distortions. The values with HSE06's edges are r²SCAN+rVV10's, moved by HSE06's shift of the edge in the film's bulk, so for one bulk their changes are r²SCAN+rVV10's own. These ideal interfaces miss our marks against measured ones, which are rough, oxidised and full of defects. Our 52 barriers with HSE06's edges are a mean of 0.6 eV (28%) off, counting three that we couldn't calculate as wholly wrong, and their changes between electrodes 0.47 eV (94%), with 71% of signs right. In GaN the Fermi level always came out too near the valence band, by up to 1.2 eV. In our own tests, HSE06 in the whole stack differed from its edges alone by a mean of 0.15 eV, and by up to 0.7 (25%). An electrode twice as thick moved two stacks' barriers by up to 0.07 eV (3%), and Quantum ESPRESSO matched VASP's PBEsol barriers to a mean of 0.01 eV (under 1%). Faces of nearly the same energy can have very different barriers, and the search can miss a lower one. Between HfO₂, Hf₀.₅Zr₀.₅O₂ and ZrO₂ on one electrode, beyond the usual shift between those films, 30% of the barriers differed by over 0.25 eV (14% of their mean), and the worst by 2.5 eV, which can reverse the change on switching. So such a difference may come from the face that was found, and not from the film or electrode."], "members": [{"member": "AlN", "note": "Its cell has 42 Å², with an electrode strained by up to 4%. It has doubts on a distorted electrode and spin. ", "HSE06's edges on r²SCAN+rVV10's line-up": 3.51}, {"member": "GaN", "note": "Its cell has 44 Å², with an electrode strained by up to 3%. It has doubts on a distorted electrode and spin. ", "HSE06's edges on r²SCAN+rVV10's line-up": 1.44}]}, {"quantity": "the electron barrier at the top electrode, with the polarisation pointing towards it, in eV", "methods_and_checks": ["Each is a shorted, periodic stack at 0 K, relaxed in r²SCAN+rVV10 in VASP from one domain, with interfaces that the learned potential PET-MAD proposed. The other methods are single points on that structure. The electrodes are strained onto the film, by amounts and in cells that can differ between members. An alloy is one ordered arrangement. A stack with an electrode of pure Fe, Co or Ni has collinear spin, and any other has no spin, even if it's magnetic. A barrier is the distance from the Fermi level to the film's band edge, extrapolated to its outermost cations along the straight line of the electrostatic potential at its middle's atoms, whose slope is the field. In a polar (001) fluorite that line is fitted with a tail from each face, which falls to 31% a plane, so its field is the one that the middle would have without the faces' distortions. These ideal interfaces miss our marks against measured ones, which are rough, oxidised and full of defects. Our 52 barriers with HSE06's edges are a mean of 0.6 eV (28%) off, counting three that we couldn't calculate as wholly wrong, and their changes between electrodes 0.47 eV (94%), with 71% of signs right. In GaN the Fermi level always came out too near the valence band, by up to 1.2 eV. In our own tests, HSE06 in the whole stack differed from its edges alone by a mean of 0.15 eV, and by up to 0.7 (25%). An electrode twice as thick moved two stacks' barriers by up to 0.07 eV (3%), and Quantum ESPRESSO matched VASP's PBEsol barriers to a mean of 0.01 eV (under 1%). Faces of nearly the same energy can have very different barriers, and the search can miss a lower one. Between HfO₂, Hf₀.₅Zr₀.₅O₂ and ZrO₂ on one electrode, beyond the usual shift between those films, 30% of the barriers differed by over 0.25 eV (14% of their mean), and the worst by 2.5 eV, which can reverse the change on switching. So such a difference may come from the face that was found, and not from the film or electrode."], "members": [{"member": "AlN", "note": "Its cell has 42 Å², with an electrode strained by up to 4%. It has doubts on a distorted electrode and spin. ", "r²SCAN+rVV10": 3.41, "PBEsol": 2.97, "LDA": 3.11, "RPBE": 3.02}, {"member": "GaN", "note": "Its cell has 44 Å², with an electrode strained by up to 3%. It has doubts on a distorted electrode and spin. ", "r²SCAN+rVV10": 1.07, "PBEsol": 0.87, "LDA": 0.95}]}, {"quantity": "the electron barrier at the top electrode, with the polarisation pointing away from it, with HSE06's band edges, in eV", "methods_and_checks": ["Each is a shorted, periodic stack at 0 K, relaxed in r²SCAN+rVV10 in VASP from one domain, with interfaces that the learned potential PET-MAD proposed. The other methods are single points on that structure. The electrodes are strained onto the film, by amounts and in cells that can differ between members. An alloy is one ordered arrangement. A stack with an electrode of pure Fe, Co or Ni has collinear spin, and any other has no spin, even if it's magnetic. A barrier is the distance from the Fermi level to the film's band edge, extrapolated to its outermost cations along the straight line of the electrostatic potential at its middle's atoms, whose slope is the field. In a polar (001) fluorite that line is fitted with a tail from each face, which falls to 31% a plane, so its field is the one that the middle would have without the faces' distortions. The values with HSE06's edges are r²SCAN+rVV10's, moved by HSE06's shift of the edge in the film's bulk, so for one bulk their changes are r²SCAN+rVV10's own. These ideal interfaces miss our marks against measured ones, which are rough, oxidised and full of defects. Our 52 barriers with HSE06's edges are a mean of 0.6 eV (28%) off, counting three that we couldn't calculate as wholly wrong, and their changes between electrodes 0.47 eV (94%), with 71% of signs right. In GaN the Fermi level always came out too near the valence band, by up to 1.2 eV. In our own tests, HSE06 in the whole stack differed from its edges alone by a mean of 0.15 eV, and by up to 0.7 (25%). An electrode twice as thick moved two stacks' barriers by up to 0.07 eV (3%), and Quantum ESPRESSO matched VASP's PBEsol barriers to a mean of 0.01 eV (under 1%). Faces of nearly the same energy can have very different barriers, and the search can miss a lower one. Between HfO₂, Hf₀.₅Zr₀.₅O₂ and ZrO₂ on one electrode, beyond the usual shift between those films, 30% of the barriers differed by over 0.25 eV (14% of their mean), and the worst by 2.5 eV, which can reverse the change on switching. So such a difference may come from the face that was found, and not from the film or electrode."], "members": [{"member": "AlN", "note": "Its cell has 42 Å², with an electrode strained by up to 4%. It has doubts on a distorted electrode and spin. ", "HSE06's edges on r²SCAN+rVV10's line-up": 3.38}, {"member": "GaN", "note": "Its cell has 44 Å², with an electrode strained by up to 3%. It has doubts on a distorted electrode and spin. ", "HSE06's edges on r²SCAN+rVV10's line-up": 1.51}]}, {"quantity": "the electron barrier at the top electrode, with the polarisation pointing away from it, in eV", "methods_and_checks": ["Each is a shorted, periodic stack at 0 K, relaxed in r²SCAN+rVV10 in VASP from one domain, with interfaces that the learned potential PET-MAD proposed. The other methods are single points on that structure. The electrodes are strained onto the film, by amounts and in cells that can differ between members. An alloy is one ordered arrangement. A stack with an electrode of pure Fe, Co or Ni has collinear spin, and any other has no spin, even if it's magnetic. A barrier is the distance from the Fermi level to the film's band edge, extrapolated to its outermost cations along the straight line of the electrostatic potential at its middle's atoms, whose slope is the field. In a polar (001) fluorite that line is fitted with a tail from each face, which falls to 31% a plane, so its field is the one that the middle would have without the faces' distortions. These ideal interfaces miss our marks against measured ones, which are rough, oxidised and full of defects. Our 52 barriers with HSE06's edges are a mean of 0.6 eV (28%) off, counting three that we couldn't calculate as wholly wrong, and their changes between electrodes 0.47 eV (94%), with 71% of signs right. In GaN the Fermi level always came out too near the valence band, by up to 1.2 eV. In our own tests, HSE06 in the whole stack differed from its edges alone by a mean of 0.15 eV, and by up to 0.7 (25%). An electrode twice as thick moved two stacks' barriers by up to 0.07 eV (3%), and Quantum ESPRESSO matched VASP's PBEsol barriers to a mean of 0.01 eV (under 1%). Faces of nearly the same energy can have very different barriers, and the search can miss a lower one. Between HfO₂, Hf₀.₅Zr₀.₅O₂ and ZrO₂ on one electrode, beyond the usual shift between those films, 30% of the barriers differed by over 0.25 eV (14% of their mean), and the worst by 2.5 eV, which can reverse the change on switching. So such a difference may come from the face that was found, and not from the film or electrode."], "members": [{"member": "AlN", "note": "Its cell has 42 Å², with an electrode strained by up to 4%. It has doubts on a distorted electrode and spin. ", "r²SCAN+rVV10": 3.28, "PBEsol": 2.81, "LDA": 2.95, "RPBE": 2.86}, {"member": "GaN", "note": "Its cell has 44 Å², with an electrode strained by up to 3%. It has doubts on a distorted electrode and spin. ", "r²SCAN+rVV10": 1.14, "PBEsol": 0.92, "LDA": 1.0, "RPBE": 0.96}], "agreement": {"margin": 0.05, "all methods": {"on_each_member's_sign": {"agree": 2, "disagree": 0}, "on_each_pair's_order": {"agree": 1, "disagree": 0}}, "PBEsol against r²SCAN+rVV10": {"on_each_member's_sign": {"agree": 2, "disagree": 0}, "on_each_pair's_order": {"agree": 1, "disagree": 0}, "mean_difference": -0.345, "mean_absolute_difference_as_percent_of_the_mean_size": 15.6, "mean_absolute_difference_in_changes_between_members_as_percent_of_their_mean_size": 11.7}, "LDA against r²SCAN+rVV10": {"on_each_member's_sign": {"agree": 2, "disagree": 0}, "on_each_pair's_order": {"agree": 1, "disagree": 0}, "mean_difference": -0.235, "mean_absolute_difference_as_percent_of_the_mean_size": 10.6, "mean_absolute_difference_in_changes_between_members_as_percent_of_their_mean_size": 8.9}, "RPBE against r²SCAN+rVV10": {"on_each_member's_sign": {"agree": 2, "disagree": 0}, "on_each_pair's_order": {"agree": 1, "disagree": 0}, "mean_difference": -0.3, "mean_absolute_difference_as_percent_of_the_mean_size": 13.6, "mean_absolute_difference_in_changes_between_members_as_percent_of_their_mean_size": 11.2}}}, {"quantity": "the upward polarisation in the film's middle, as a share of the bulk's at the same strain, after relaxing from the upward state", "methods_and_checks": ["Each is a shorted, periodic stack at 0 K, relaxed in r²SCAN+rVV10 in VASP from one domain, with interfaces that the learned potential PET-MAD proposed. The other methods are single points on that structure. The electrodes are strained onto the film, by amounts and in cells that can differ between members. An alloy is one ordered arrangement. A stack with an electrode of pure Fe, Co or Ni has collinear spin, and any other has no spin, even if it's magnetic. The barriers' changes on switching also miss our mark. Eight are a mean of 0.7 eV (130%) from measured ones, which is worse than guessing no change. SrRuO₃'s screening length on BaTiO₃ is 2.1 and 3.4 times two measured ones. An electrode twice as thick moved two stacks' changes by 0.05 eV (14 and 10%). Faces of nearly the same energy can have very different barriers, and the search can miss a lower one. Between HfO₂, Hf₀.₅Zr₀.₅O₂ and ZrO₂ on one electrode, beyond the usual shift between those films, 30% of the barriers differed by over 0.25 eV (14% of their mean), and the worst by 2.5 eV, which can reverse the change on switching. So such a difference may come from the face that was found, and not from the film or electrode."], "members": [{"member": "AlN", "note": "Its cell has 42 Å², with an electrode strained by up to 4%. It has doubts on a distorted electrode and spin. ", "r²SCAN+rVV10": 1.0}, {"member": "GaN", "note": "Its cell has 44 Å², with an electrode strained by up to 3%. It has doubts on a distorted electrode and spin. ", "r²SCAN+rVV10": 1.0}]}, {"quantity": "the top electrode's electron barrier with the polarisation pointing away from it, less that with it pointing towards it, in eV", "methods_and_checks": ["Each is a shorted, periodic stack at 0 K, relaxed in r²SCAN+rVV10 in VASP from one domain, with interfaces that the learned potential PET-MAD proposed. The other methods are single points on that structure. The electrodes are strained onto the film, by amounts and in cells that can differ between members. An alloy is one ordered arrangement. A stack with an electrode of pure Fe, Co or Ni has collinear spin, and any other has no spin, even if it's magnetic. A barrier is the distance from the Fermi level to the film's band edge, extrapolated to its outermost cations along the straight line of the electrostatic potential at its middle's atoms, whose slope is the field. In a polar (001) fluorite that line is fitted with a tail from each face, which falls to 31% a plane, so its field is the one that the middle would have without the faces' distortions. A cubic electrode on a perovskite starts from one registry in both polarities, and otherwise each polarity has its own lowest interfaces. A change in their bonding can outweigh the imperfect screening, and reverse the sign. The barriers' changes on switching also miss our mark. Eight are a mean of 0.7 eV (130%) from measured ones, which is worse than guessing no change. SrRuO₃'s screening length on BaTiO₃ is 2.1 and 3.4 times two measured ones. An electrode twice as thick moved two stacks' changes by 0.05 eV (14 and 10%). Faces of nearly the same energy can have very different barriers, and the search can miss a lower one. Between HfO₂, Hf₀.₅Zr₀.₅O₂ and ZrO₂ on one electrode, beyond the usual shift between those films, 30% of the barriers differed by over 0.25 eV (14% of their mean), and the worst by 2.5 eV, which can reverse the change on switching. So such a difference may come from the face that was found, and not from the film or electrode."], "members": [{"member": "AlN", "note": "Its cell has 42 Å², with an electrode strained by up to 4%. It has doubts on a distorted electrode and spin. "}, {"member": "GaN", "note": "Its cell has 44 Å², with an electrode strained by up to 3%. It has doubts on a distorted electrode and spin. ", "r²SCAN+rVV10": 0.07, "PBEsol": 0.05, "LDA": 0.05, "RPBE": 0.05}]}, {"quantity": "the top electrode's effective screening length, in Å", "methods_and_checks": ["Each is a shorted, periodic stack at 0 K, relaxed in r²SCAN+rVV10 in VASP from one domain, with interfaces that the learned potential PET-MAD proposed. The other methods are single points on that structure. The electrodes are strained onto the film, by amounts and in cells that can differ between members. An alloy is one ordered arrangement. A stack with an electrode of pure Fe, Co or Ni has collinear spin, and any other has no spin, even if it's magnetic. A barrier is the distance from the Fermi level to the film's band edge, extrapolated to its outermost cations along the straight line of the electrostatic potential at its middle's atoms, whose slope is the field. In a polar (001) fluorite that line is fitted with a tail from each face, which falls to 31% a plane, so its field is the one that the middle would have without the faces' distortions. The effective screening length is ε₀ times the barrier's change on switching, over the displacement field's. A cubic electrode on a perovskite starts from one registry in both polarities, and otherwise each polarity has its own lowest interfaces. A change in their bonding can outweigh the imperfect screening, and reverse the sign. The barriers' changes on switching also miss our mark. Eight are a mean of 0.7 eV (130%) from measured ones, which is worse than guessing no change. SrRuO₃'s screening length on BaTiO₃ is 2.1 and 3.4 times two measured ones. An electrode twice as thick moved two stacks' changes by 0.05 eV (14 and 10%). Faces of nearly the same energy can have very different barriers, and the search can miss a lower one. Between HfO₂, Hf₀.₅Zr₀.₅O₂ and ZrO₂ on one electrode, beyond the usual shift between those films, 30% of the barriers differed by over 0.25 eV (14% of their mean), and the worst by 2.5 eV, which can reverse the change on switching. So such a difference may come from the face that was found, and not from the film or electrode."], "members": [{"member": "AlN", "note": "Its cell has 42 Å², with an electrode strained by up to 4%. It has doubts on a distorted electrode and spin. "}, {"member": "GaN", "note": "Its cell has 44 Å², with an electrode strained by up to 3%. It has doubts on a distorted electrode and spin. ", "r²SCAN+rVV10": 0.002}]}, {"quantity": "the field along the polarisation, in MV/cm", "methods_and_checks": ["Each is a shorted, periodic stack at 0 K, relaxed in r²SCAN+rVV10 in VASP from one domain, with interfaces that the learned potential PET-MAD proposed. The other methods are single points on that structure. The electrodes are strained onto the film, by amounts and in cells that can differ between members. An alloy is one ordered arrangement. A stack with an electrode of pure Fe, Co or Ni has collinear spin, and any other has no spin, even if it's magnetic. A barrier is the distance from the Fermi level to the film's band edge, extrapolated to its outermost cations along the straight line of the electrostatic potential at its middle's atoms, whose slope is the field. In a polar (001) fluorite that line is fitted with a tail from each face, which falls to 31% a plane, so its field is the one that the middle would have without the faces' distortions. A cubic electrode on a perovskite starts from one registry in both polarities, and otherwise each polarity has its own lowest interfaces. A change in their bonding can outweigh the imperfect screening, and reverse the sign. The barriers' changes on switching also miss our mark. Eight are a mean of 0.7 eV (130%) from measured ones, which is worse than guessing no change. SrRuO₃'s screening length on BaTiO₃ is 2.1 and 3.4 times two measured ones. An electrode twice as thick moved two stacks' changes by 0.05 eV (14 and 10%). Faces of nearly the same energy can have very different barriers, and the search can miss a lower one. Between HfO₂, Hf₀.₅Zr₀.₅O₂ and ZrO₂ on one electrode, beyond the usual shift between those films, 30% of the barriers differed by over 0.25 eV (14% of their mean), and the worst by 2.5 eV, which can reverse the change on switching. So such a difference may come from the face that was found, and not from the film or electrode."], "members": [{"member": "AlN", "note": "Its cell has 42 Å², with an electrode strained by up to 4%. It has doubts on a distorted electrode and spin. "}, {"member": "GaN", "note": "Its cell has 44 Å², with an electrode strained by up to 3%. It has doubts on a distorted electrode and spin. ", "r²SCAN+rVV10": -0.39, "PBEsol": -0.28, "LDA": -0.28, "RPBE": -0.28}]}]}